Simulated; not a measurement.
{"material": "LaScO₃/PbZr₀.₅Sn₀.₅O₃ on BaSnO₃(001)", "family": "junctions of perovskite oxides", "design": {"substrate": "BaSnO3", "face": "001", "first": "LaScO3", "second": "PbZr0.5Sn0.5O3"}, "junction": "LaScO₃/PbZr₀.₅Sn₀.₅O₃ on BaSnO₃(001)", "structure": "perovskite", "substrate": "BaSnO₃", "face": "(001)", "method": {"program": "dft", "version": "0.2.0 for most permittivities and relaxations of superlattices", "settings": "PAW at 520 eV. Each layer is relaxed in r²SCAN as a strained bulk crystal. Its band edges are those of a dielectric-dependent hybrid, which is PBE0 with its share of exact exchange set once to the inverse of the layer's electronic permittivity in r²SCAN. r²SCAN adds the shifts from a finer k-mesh and from spin–orbit coupling. The potentials at the atoms of an r²SCAN superlattice line up the two layers, whose middles are held while the interfaces relax, and the barriers are the mean of its two interfaces'."}, "check_against_measurements": {"summary": "The barrier for holes was compared with five measured junctions (Schafranek et al., 2011; Treske et al., 2015; Baniecki et al., 2017; Kim et al., 2019; Hoffmann et al., 2026), which are too few for a verdict. Two of the five are photoemission values that their authors think 0.3 and 0.4 eV too small, and two more junctions were left out since laboratories disagree. Its mean error was 0.58 eV in a value, more than the measured values' mean size of 0.34 eV, and 0.43 eV in a change between two junctions, which beats predicting no change (0.73 eV) only through one of the five. Two barriers calculated as 1.1 eV were measured as 0.16 and 0.30 eV, and one calculated as −0.54 eV as 0.15 eV. HSE06, which hadn't been chosen beforehand, did better on the same five, with 0.37 eV in a value and 0.16 eV in a change. The barrier for electrons did worse than predicting no change, with a mean error of 1.2 eV on six junctions, whose values were derived from valence offsets and gaps, or from tunnelling fits that their authors call underestimates (Kim et al., 2017 and 2019; Cho et al., 2021). Alloys and the gaps are unchecked.", "properties": {"barrier for holes": {"bar": "missed, with too few cases, an error in a change of 0.43 eV, against a bar of 0.35 and 0.73 for predicting no change, and an error in a value of 0.58 eV, against a bar of 0.17", "least_change_taken_as_resolved": "0.75 eV"}}, "failed": {"barrier for electrons": "an error in a change of 0.83 eV, against a bar of 0.13 and 0.27 for predicting no change"}}, "warnings": "An alloy is one small ordered cell, the interfaces are undoped, and the atoms don't vibrate. Whether a layer could be grown, or would relax its strain, separate or take another structure, is untested. Each bulk layer keeps a centre of inversion, so a ferroelectric is calculated unpolarised. The superlattice's free planes can polarise. In five junctions with a titanate, barring their moves in the plane changed the r²SCAN line-up by up to 0.05 eV. Relaxed in the DFT code's r²SCAN, eleven alloys' lattice constants lay from 0.1% below to 0.8% above the interpolated ones, so an alloy's strains can be out by that much. Two B cations in equal amounts are in rock-salt order, whose gap may be far from a random alloy's. The layers share an AO plane at one interface and a BO₂ plane at the other, and the barriers are the mean of the two. Those planes leave no charge even where the cations' valences differ, so any electron gas is left out.", "definitions": "The barrier for electrons is the second layer's conduction edge less the first's, and that for holes is the first's valence edge less the second's. Of the four methods, the last is the result, and the only one that the check against measurements speaks of. The substrate only sets the lattice in the plane. Strain is positive under tension, against a lattice that in an alloy is interpolated linearly between calculated ones.", "barriers_from_the_first_layer_into_the_second_eV": {"r²SCAN": {"electrons": -1.155, "holes": -0.288}, "HSE06": {"electrons": -1.674, "holes": -0.488}, "dielectric-dependent hybrid": {"electrons": -1.742, "holes": -0.66}, "that hybrid with spin–orbit coupling": {"electrons": -2.071, "holes": -0.636}}, "calculated_alignment": "straddling (type I)", "layers": [{"material": "LaScO₃", "is_an_ordered_model_of_an_alloy": false, "strains_along_the_cell_vectors_in_the_plane_percent": [1.9, 1.9], "principal_strains_in_the_plane_percent": [1.9, 1.9], "strain_along_the_growth_percent": -1.56, "mean_bonds_A": {"Sc–O": 2.123}, "mean_B_O_B_angles_degrees": {"in the plane": 149.8, "across the plane": 145.2}, "electronic_permittivity_r2scan": 4.63, "share_of_exact_exchange": 0.216, "orbitals_of_the_edges_r2scan": {"valence": {"O 2p": 0.976, "La 5p": 0.006, "La 5d": 0.01}, "conduction": {"O 2p": 0.02, "Sc 3d": 0.629, "La 5d": 0.094, "La 4f": 0.256}}, "gap_eV": {"r²SCAN": 4.322, "HSE06": 5.653, "dielectric-dependent hybrid": 6.05, "that hybrid with spin–orbit coupling": 6.044}, "structure_before_relaxing_A": {"symbols": ["O", "O", "O", "O", "O", "O", "O", "O", "O", "O", "O", "O", "Sc", "Sc", "Sc", "Sc", "La", "La", "La", "La"], "cell": [[5.842, 0.0, 0.0], [0.0, 5.842, 0.0], [0.0, 0.0, 8.015902]], "positions": [[1.31445, 1.60655, -0.200415], [4.23545, 1.31445, 0.200415], [1.60655, 4.52755, -0.200415], [4.52755, 4.23545, 0.200415], [0.292075, 0.0, 2.003976], [2.628925, 2.921, 2.003976], [1.31445, 1.60655, 4.208366], [4.23545, 1.31445, 3.807537], [1.60655, 4.52755, 4.208366], [4.52755, 4.23545, 3.807537], [-0.292075, 0.0, 6.011927], [3.213075, 2.921, 6.011927], [0.0, 0.0, 0.0], [2.921, 2.921, 0.0], [0.0, 0.0, 4.007951], [2.921, 2.921, 4.007951], [2.921, 0.0, 2.003976], [0.0, 2.921, 2.003976], [2.921, 0.0, 6.011927], [0.0, 2.921, 6.011927]]}, "structure_after_relaxing_A": {"symbols": ["O", "O", "O", "O", "O", "O", "O", "O", "O", "O", "O", "O", "Sc", "Sc", "Sc", "Sc", "La", "La", "La", "La"], "cell": [[5.842, 0.0, 0.0], [0.0, 5.842, 0.0], [0.0, 0.0, 7.980594]], "positions": [[1.202658, 1.730012, 7.565285], [4.123658, 1.190988, 0.415309], [1.718342, 4.651012, 7.565285], [4.639342, 4.111988, 0.415309], [0.591593, 0.203109, 1.995149], [2.329407, 3.124109, 1.995149], [1.202658, 1.730012, 4.405606], [4.123658, 1.190988, 3.574988], [1.718342, 4.651012, 4.405606], [4.639342, 4.111988, 3.574988], [5.250407, -0.203109, 5.985446], [3.512593, 2.717891, 5.985446], [0.0, -0.0, 0.0], [2.921, 2.921, 0.0], [0.0, -0.0, 3.990297], [2.921, 2.921, 3.990297], [2.967353, -0.247521, 1.995149], [-0.046353, 2.673479, 1.995149], [2.874647, 0.247521, 5.985446], [0.046353, 3.168521, 5.985446]]}}, {"material": "PbZr₀.₅Sn₀.₅O₃", "is_an_ordered_model_of_an_alloy": true, "strains_along_the_cell_vectors_in_the_plane_percent": [0.69, 0.69], "principal_strains_in_the_plane_percent": [0.69, 0.69], "strain_along_the_growth_percent": -0.89, "mean_bonds_A": {"Zr–O": 2.101, "Sn–O": 2.07}, "mean_B_O_B_angles_degrees": {"in the plane": 161.2, "across the plane": 158.6}, "electronic_permittivity_r2scan": 5.69, "share_of_exact_exchange": 0.176, "orbitals_of_the_edges_r2scan": {"valence": {"O 2p": 0.751, "Pb 6s": 0.234, "Pb 6p": 0.006}, "conduction": {"O 2s": 0.173, "O 2p": 0.06, "Zr 5s": 0.007, "Zr 4d": 0.055, "Sn 5s": 0.012, "Pb 6p": 0.688}}, "gap_eV": {"r²SCAN": 2.879, "HSE06": 3.49, "dielectric-dependent hybrid": 3.648, "that hybrid with spin–orbit coupling": 3.336}, "structure_before_relaxing_A": {"symbols": ["O", "O", "O", "O", "O", "O", "O", "O", "O", "O", "O", "O", "Zr", "Sn", "Sn", "Zr", "Pb", "Pb", "Pb", "Pb"], "cell": [[5.842, 0.0, 0.0], [0.0, 5.842, 0.0], [0.0, 0.0, 8.172242]], "positions": [[1.31445, 1.60655, -0.204288], [4.23545, 1.31445, 0.204288], [1.60655, 4.52755, -0.204288], [4.52755, 4.23545, 0.204288], [0.292126, 0.0, 2.04306], [2.628874, 2.921, 2.04306], [1.31445, 1.60655, 4.290409], [4.23545, 1.31445, 3.881833], [1.60655, 4.52755, 4.290409], [4.52755, 4.23545, 3.881833], [-0.292126, 0.0, 6.129181], [3.213126, 2.921, 6.129181], [0.0, 0.0, 0.0], [2.921, 2.921, 0.0], [0.0, 0.0, 4.086121], [2.921, 2.921, 4.086121], [2.921, 0.0, 2.04306], [0.0, 2.921, 2.04306], [2.921, 0.0, 6.129181], [0.0, 2.921, 6.129181]]}, "structure_after_relaxing_A": {"symbols": ["O", "O", "O", "O", "O", "O", "O", "O", "O", "O", "O", "O", "Zr", "Sn", "Sn", "Zr", "Pb", "Pb", "Pb", "Pb"], "cell": [[5.842, 0.0, 0.0], [0.0, 5.842, 0.0], [-0.013909, 0.0, 8.133048]], "positions": [[1.37106, 1.557548, 7.812652], [4.278576, 1.381007, 0.314273], [1.549516, 4.460993, 7.818774], [4.457032, 4.284452, 0.320395], [0.380555, 0.010561, 2.048243], [2.533491, 2.931561, 2.01828], [1.350621, 1.539993, 4.380797], [4.299014, 1.363452, 3.746128], [1.529077, 4.478548, 4.386919], [4.47747, 4.302007, 3.75225], [5.447536, -0.010561, 6.084804], [3.294601, 2.910439, 6.114767], [-0.0, 0.0, 0.0], [2.921, 2.921, -0.0], [-0.006954, -0.0, 4.066524], [2.914046, 2.921, 4.066524], [3.001882, -0.021439, 2.028463], [-0.087837, 2.899561, 2.038061], [2.826209, 0.021439, 6.104585], [0.073928, 2.942439, 6.094987]]}}], "superlattice": {"thicknesses_A": {"LaScO₃": 21.9, "PbZr₀.₅Sn₀.₅O₃": 26.4}, "atoms_held": [1, 3, 6, 8, 11, 14, 17, 20, 23, 26, 29, 31, 34, 36, 39, 42, 45, 48, 51, 53, 56, 59, 63, 66, 70, 73, 76, 79, 82, 85, 89, 92, 95, 98, 102, 105, 108, 111, 115, 118], "structure_before_relaxing_A": {"symbols": ["O", "O", "O", "O", "O", "O", "O", "O", "O", "O", "O", "O", "O", "O", "O", "O", "O", "O", "O", "O", "O", "O", "O", "O", "O", "O", "O", "O", "O", "O", "O", "O", "O", "Sc", "Sc", "Sc", "Sc", "Sc", "Sc", "Sc", "Sc", "Sc", "Sc", "Sc", "La", "La", "La", "La", "La", "La", "La", "La", "La", "La", "La", "O", "O", "O", "O", "O", "O", "O", "O", "O", "O", "O", "O", "O", "O", "O", "O", "O", "O", "O", "O", "O", "O", "O", "O", "O", "O", "O", "O", "O", "O", "O", "O", "O", "O", "O", "O", "O", "O", "O", "Zr", "Zr", "Zr", "Sn", "Sn", "Sn", "Sn", "Sn", "Sn", "Sn", "Zr", "Zr", "Zr", "Pb", "Pb", "Pb", "Pb", "Pb", "Pb", "Pb", "Pb", "Pb", "Pb", "Pb", "Pb", "Pb"], "cell": [[5.842, 0.0, 0.0], [0.0, 5.842, 0.0], [-0.045204, 0.0, 48.37904]], "positions": [[1.157454, 1.730012, 47.96373], [1.202658, 1.730012, 7.565285], [1.202658, 1.730012, 15.545879], [4.123658, 1.190988, 8.395903], [4.123658, 1.190988, 16.376497], [1.673138, 4.651012, 47.96373], [1.718342, 4.651012, 7.565285], [1.718342, 4.651012, 15.545879], [4.639342, 4.111988, 8.395903], [4.639342, 4.111988, 16.376497], [0.591593, 0.203109, 1.995149], [0.591593, 0.203109, 9.975743], [0.591593, 0.203109, 17.956337], [2.329407, 3.124109, 1.995149], [2.329407, 3.124109, 9.975743], [2.329407, 3.124109, 17.956337], [1.202658, 1.730012, 4.405606], [1.202658, 1.730012, 12.3862], [1.202658, 1.730012, 20.366794], [4.123658, 1.190988, 3.574988], [4.123658, 1.190988, 11.555582], [4.123658, 1.190988, 19.536176], [1.718342, 4.651012, 4.405606], [1.718342, 4.651012, 12.3862], [1.718342, 4.651012, 20.366794], [4.639342, 4.111988, 3.574988], [4.639342, 4.111988, 11.555582], [4.639342, 4.111988, 19.536176], [5.250407, 5.638891, 5.985446], [5.250407, 5.638891, 13.96604], [3.512593, 2.717891, 5.985446], [3.512593, 2.717891, 13.96604], [3.512593, 2.717891, 21.946634], [0.0, -0.0, -0.0], [0.0, -0.0, 7.980594], [0.0, -0.0, 15.961188], [2.921, 2.921, 7.980594], [2.921, 2.921, 15.961188], [0.0, -0.0, 3.990297], [0.0, -0.0, 11.970891], [0.0, -0.0, 19.951485], [2.921, 2.921, 3.990297], [2.921, 2.921, 11.970891], [2.921, 2.921, 19.951485], [2.967353, 5.594479, 1.995149], [2.967353, 5.594479, 9.975743], [2.967353, 5.594479, 17.956337], [5.795647, 2.673479, 1.995149], [5.795647, 2.673479, 9.975743], [5.795647, 2.673479, 17.956337], [2.874647, 0.247521, 5.985446], [2.874647, 0.247521, 13.96604], [0.046353, 3.168521, 5.985446], [0.046353, 3.168521, 13.96604], [0.046353, 3.168521, 21.946634], [1.381492, 1.557548, 23.6595], [1.367583, 1.557548, 31.792548], [1.353674, 1.557548, 39.925596], [4.275099, 1.381007, 24.294169], [4.26119, 1.381007, 32.427217], [4.247281, 1.381007, 40.560265], [4.278576, 1.381007, 0.314273], [1.559948, 4.460993, 23.665622], [1.546039, 4.460993, 31.79867], [1.53213, 4.460993, 39.931718], [4.453555, 4.284452, 24.300291], [4.439646, 4.284452, 32.433339], [4.425737, 4.284452, 40.566387], [4.457032, 4.284452, 0.320395], [0.377078, 0.010561, 26.028139], [0.363169, 0.010561, 34.161187], [0.34926, 0.010561, 42.294235], [2.530014, 2.931561, 25.998176], [2.516105, 2.931561, 34.131224], [2.502196, 2.931561, 42.264272], [1.347144, 1.539993, 28.360693], [1.333235, 1.539993, 36.493741], [1.319326, 1.539993, 44.626789], [4.295537, 1.363452, 27.726024], [4.281628, 1.363452, 35.859072], [4.267719, 1.363452, 43.99212], [1.5256, 4.478548, 28.366815], [1.511691, 4.478548, 36.499863], [1.497782, 4.478548, 44.632911], [4.473993, 4.302007, 27.732146], [4.460084, 4.302007, 35.865194], [4.446175, 4.302007, 43.998242], [5.457968, 5.831439, 21.931652], [5.444059, 5.831439, 30.0647], [5.43015, 5.831439, 38.197748], [5.416241, 5.831439, 46.330796], [3.291124, 2.910439, 30.094663], [3.277215, 2.910439, 38.227711], [3.263306, 2.910439, 46.360759], [-0.003477, -0.0, 23.979896], [-0.017386, -0.0, 32.112944], [-0.031295, -0.0, 40.245992], [2.917523, 2.921, 23.979896], [2.903614, 2.921, 32.112944], [2.889705, 2.921, 40.245992], [2.921, 2.921, 0.0], [-0.010431, -0.0, 28.04642], [-0.02434, -0.0, 36.179468], [-0.038249, -0.0, 44.312516], [2.910569, 2.921, 28.04642], [2.89666, 2.921, 36.179468], [2.882751, 2.921, 44.312516], [2.998405, 5.820561, 26.008359], [2.984496, 5.820561, 34.141407], [2.970587, 5.820561, 42.274455], [5.750686, 2.899561, 26.017957], [5.736777, 2.899561, 34.151005], [5.722868, 2.899561, 42.284053], [2.836641, 0.021439, 21.951433], [2.822732, 0.021439, 30.084481], [2.808823, 0.021439, 38.217529], [2.794914, 0.021439, 46.350577], [0.070451, 2.942439, 30.074883], [0.056542, 2.942439, 38.207931], [0.042633, 2.942439, 46.340979]]}, "structure_after_relaxing_A": {"symbols": ["O", "O", "O", "O", "O", "O", "O", "O", "O", "O", "O", "O", "O", "O", "O", "O", "O", "O", "O", "O", "O", "O", "O", "O", "O", "O", "O", "O", "O", "O", "O", "O", "O", "Sc", "Sc", "Sc", "Sc", "Sc", "Sc", "Sc", "Sc", "Sc", "Sc", "Sc", "La", "La", "La", "La", "La", "La", "La", "La", "La", "La", "La", "O", "O", "O", "O", "O", "O", "O", "O", "O", "O", "O", "O", "O", "O", "O", "O", "O", "O", "O", "O", "O", "O", "O", "O", "O", "O", "O", "O", "O", "O", "O", "O", "O", "O", "O", "O", "O", "O", "O", "Zr", "Zr", "Zr", "Sn", "Sn", "Sn", "Sn", "Sn", "Sn", "Sn", "Zr", "Zr", "Zr", "Pb", "Pb", "Pb", "Pb", "Pb", "Pb", "Pb", "Pb", "Pb", "Pb", "Pb", "Pb", "Pb"], "cell": [[5.842, 0.0, 0.0], [0.0, 5.842, 0.0], [-0.045204, 0.0, 48.37904]], "positions": [[1.19613, 1.73969, 48.18906], [1.202658, 1.730012, 7.565285], [1.197925, 1.733699, 15.537676], [4.123658, 1.190988, 8.395903], [4.113086, 1.18446, 16.364297], [1.690225, 4.641992, 48.20548], [1.718342, 4.651012, 7.565285], [1.716687, 4.652259, 15.548563], [4.639342, 4.111988, 8.395903], [4.631824, 4.119047, 16.377429], [0.532618, 0.187241, 2.012152], [0.591593, 0.203109, 9.975743], [0.584831, 0.205343, 17.943288], [2.381023, 3.077103, 2.016242], [2.329407, 3.124109, 9.975743], [2.346463, 3.113441, 17.948223], [1.193617, 1.74401, 4.394857], [1.202658, 1.730012, 12.3862], [1.096972, 1.817453, 20.270118], [4.113158, 1.187173, 3.605738], [4.123658, 1.190988, 11.555582], [4.130653, 1.225513, 19.50974], [1.736958, 4.66675, 4.38176], [1.718342, 4.651012, 12.3862], [1.657628, 4.61201, 20.262905], [4.654633, 4.098163, 3.616092], [4.639342, 4.111988, 11.555582], [4.616748, 4.130992, 19.567243], [5.252705, 5.638329, 5.994208], [5.250407, 5.638891, 13.96604], [3.51094, 2.716998, 5.995265], [3.512593, 2.717891, 13.96604], [3.436948, 3.02424, 21.979559], [0.013961, -0.054316, -0.00866], [0.0, 0.0, 7.980594], [-0.00641, 0.006463, 15.957346], [2.921, 2.921, 7.980594], [2.921836, 2.914994, 15.957494], [-0.013431, -0.001146, 4.000177], [0.0, 0.0, 11.970891], [-0.009033, 0.024435, 19.924528], [2.936533, 2.929762, 4.017171], [2.921, 2.921, 11.970891], [2.892413, 2.869035, 19.940111], [2.928441, 5.639918, 2.006707], [2.967353, 5.594479, 9.975743], [2.959697, 5.576733, 17.950124], [5.795365, 2.672365, 2.013378], [5.795647, 2.673479, 9.975743], [5.797834, 2.691777, 17.963628], [2.876546, 0.248826, 5.991103], [2.874647, 0.247521, 13.96604], [0.04453, 3.168867, 5.990793], [0.046353, 3.168521, 13.96604], [0.022863, 3.174338, 21.87454], [1.289877, 1.685049, 23.602447], [1.367583, 1.557548, 31.792548], [1.39961, 1.53607, 39.927848], [4.286834, 1.43091, 24.272337], [4.26119, 1.381007, 32.427217], [4.354896, 1.503842, 40.545911], [4.203149, 1.344879, 0.464251], [1.541466, 4.482001, 23.600944], [1.546039, 4.460993, 31.79867], [1.489774, 4.435661, 39.928945], [4.480045, 4.290749, 24.313755], [4.439646, 4.284452, 32.433339], [4.331638, 4.399245, 40.535697], [4.514144, 4.224887, 0.478159], [0.401052, -0.037887, 26.022791], [0.363169, 0.010561, 34.161187], [0.315988, 0.147315, 42.294927], [2.543287, 3.0775, 25.978601], [2.516105, 2.931561, 34.131224], [2.538817, 3.07099, 42.262485], [1.366338, 1.542804, 28.32783], [1.333235, 1.539993, 36.493741], [1.327649, 1.575306, 44.564379], [4.351541, 1.436326, 27.736302], [4.281628, 1.363452, 35.859072], [4.36031, 1.484554, 44.02733], [1.519562, 4.483345, 28.343225], [1.511691, 4.478548, 36.499863], [1.523391, 4.528423, 44.572249], [4.419794, 4.379163, 27.716763], [4.460084, 4.302007, 35.865194], [4.350147, 4.425684, 44.026589], [5.429242, 5.652374, 21.976864], [5.474647, 5.929361, 30.057724], [5.43015, 5.831439, 38.197748], [5.489624, 6.037387, 46.336751], [3.264894, 3.047156, 30.085865], [3.277215, 2.910439, 38.227711], [3.199082, 3.076164, 46.385749], [-0.009084, 0.093299, 23.985248], [-0.017386, 0.0, 32.112944], [-0.042408, -0.011692, 40.237145], [2.909525, 2.932347, 23.955347], [2.903614, 2.921, 32.112944], [2.895951, 2.919484, 40.237241], [2.91707, 2.909828, 0.017], [-0.005832, 0.009477, 28.03554], [-0.02434, 0.0, 36.179468], [-0.03689, -0.017624, 44.318418], [2.913442, 2.873514, 28.035835], [2.89666, 2.921, 36.179468], [2.890671, 2.889184, 44.304875], [2.981681, 5.650796, 26.022014], [2.984496, 5.820561, 34.141407], [2.950043, 5.607654, 42.296263], [5.734638, 2.986466, 26.001918], [5.736777, 2.899561, 34.151005], [5.73739, 2.69157, 42.282009], [2.863707, -0.043142, 21.865324], [2.832401, -0.182694, 30.069506], [2.808823, 0.021439, 38.217529], [2.80606, -0.224076, 46.33158], [0.081203, 2.796978, 30.070613], [0.056542, 2.942439, 38.207931], [0.024172, 2.637094, 46.339506]]}}, "run_times": ["r²SCAN relaxation of a strained layer in the DFT code, 4 runs (20 atoms): 30 to 86 s each on 16 vCPUs (AMD EPYC, Intel Xeon).", "r²SCAN bands and permittivity of a strained layer in the DFT code, 2 runs (20 atoms): 67 to 268 s each on 16 vCPUs (AMD EPYC, Intel Xeon).", "r²SCAN, HSE06, dielectric-dependent hybrid and spin–orbit levels of a strained layer in the DFT code, 2 runs (20 atoms): 140 to 242 s each on 16 vCPUs (AMD EPYC, Intel Xeon).", "r²SCAN relaxation of the superlattice (120 atoms): 453 s on 16 vCPUs (Intel Xeon)."]}